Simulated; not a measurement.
{"formula": "Li2UI6", "space_group": "P-31c", "property": "Bader charges", "method": {"name": "r²SCAN+rVV10, with Bader's analysis of the density", "program": "our DFT code", "known_error": "In our tests on over 100 crystals, our DFT code's and VASP's mean charges of an element differed by 0.01 e in the median, and by about 0.3 e at most, in perchlorates, where our DFT code's match a calculation with all the electrons."}, "notes": ["A Bader charge is not an oxidation state: in a salt it's usually smaller, and in an alloy it also counts how the atoms share the space.", "Our own script averages the atoms' charges, and gives any maximum of the density on a bond between two like atoms of a non-metal or metalloid to those atoms.", "The values leave out spin–orbit coupling.", "The remaining notes are on the crystal's structure and ground state.", "A partly filled 5f shell has several states in r²SCAN, and a calculation can end in one that is up to 0.1 eV per atom above the lowest, with another gap and another ranking of the magnetic orders.", "The ground state's moments on uranium are the spins alone, without the orbital moments that spin–orbit coupling brings. The real moments on uranium, and their order, may be quite different, or they may vanish.", "r²SCAN puts the filled 5f levels of uranium too high and the empty ones too low, so the real gap may be much wider than r²SCAN's, as it was by 1.5 to 2 eV in our tests of three dioxides.", "With spin–orbit coupling a gap in r²SCAN+rVV10 is usually too narrow, so it needn't be nearer the real one than the gap without.", "r²SCAN+rVV10 can choose the wrong magnetic order, or give one to a crystal that really has none."], "caution": "The crystal's structure or ground state is in some doubt; see the notes after the results.", "structure": {"cell": {"a": 7.371, "c": 13.821}, "sites": [["Li", "2a", 0, 0, 0.25], ["Li", "2c", "1/3", "2/3", 0.25], ["U", "2d", "2/3", "1/3", 0.25], ["I", "12i", -0.0019, 0.3313, 0.6252]], "relaxed_in": "r²SCAN+rVV10", "starting_structure": "a calculated one from the Materials Project"}, "values": {"mean_charges_e": {"Li": 0.91, "U": 2.0, "I": -0.64}, "mean_basin_volumes_Å3": {"Li": 4.2, "U": 21.6, "I": 49.1}}, "ground_state": {"method": "r²SCAN+rVV10", "program": "our DFT code", "energy_above_hull_meV_per_atom": 0, "magnetic_order": "antiferromagnetic", "kind_of_order_is_decided_in_this_method": false}, "notes_on_the_results": {"notes": ["The remaining notes are on the crystal's structure and ground state.", "The magnetic order is undecided, since the lowest states are too close to rank with confidence.", "The gap depends on the order: in r²SCAN+rVV10 and on the same k-points, another state, with a net moment of 2.0 μB per formula unit, has a gap that is 0.06 eV narrower.", "A distortion to a lower symmetry strains the crystal by up to 0.3% and shifts atoms by up to 0.01 Å, which is averaged out in the structure that is given."]}, "run_times": {"this_property": ["Our DFT code, r²SCAN+rVV10 single point with Bader charges (36 atoms, 45 k-points, spin-polarised): 29 min on 16 vCPUs (AMD EPYC)."]}}